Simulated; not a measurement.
{"reaction": "[TaO(H₃SiO₄)(OH)₃(H₂O)]⁻ ⇌ [TaO(H₂SiO₄)(OH)₃(H₂O)]²⁻ + H⁺", "what": "Loss of a proton from Ta(V) with 1 × silicate, at a net charge of −1", "ligand": {"name": "silicate", "as_a_neutral_molecule": "H₄SiO₄", "SMILES_without_its_movable_protons,_and_with_its_donors_numbered": "[O-:1][Si]([O-:2])([O-:3])[O-:4]"}, "about": "An equilibrium in water at 25 °C and infinite dilution, of the sort that decides what wet etches, cleans and polishes dissolve and keep in solution. A complex here has one central atom, and is given in its lowest form found, with whatever number of bound waters that has. Ions and ligands are crossed to fill series, so many of these species would really precipitate, polymerise or react further, or form too slowly to be seen, and none of that is considered.", "series": ["Loss of a proton from M(V) with 1 × silicate, at a net charge of −1", "Loss of a proton from Ta(V) with 1 × L, at a net charge of −1", "Loss of a proton from Ta(V) with n × silicate, at a net charge of −1", "Loss of a proton from Ta(V) with 1 × silicate, at a net charge of q"], "method": {"solvent": "There are two models of the water, both inside a continuum. The fuller one gives each solute 12 explicit outer waters, beyond any that are bound to its centre. The other has no outer waters. The continuum has no hydrogen bonds, and hydrates small or highly charged ions too weakly, so without outer waters a reaction that neutralises charge is often too favourable by many powers of ten.", "structures": "The learned potential OrbMol-v2, with a cheap continuum and corrections from DFT, searched the number of bound waters, the donors, the protons' places, the shape and the conformation. The lowest forms were then relaxed in B3LYP-D4 by PySCF, in C-PCM water with SMD's radii, with def2-SVP on H to F, def2-TZVP on heavier atoms (less the main groups' f functions), and diffuse functions on N, chalcogens and halogens. They were ranked by their free energy in ωB97M-V, the main method, less 8 kJ/mol for each bound water, which is our estimate of its gain from outer waters. The lowest was given outer waters, as were any close second and any likely form with one or two more bound waters, which may last only among outer ones. The lowest of those was then taken, by that method and the potential's vibrations, or by DFT's own where those were in doubt. It's used in every method. The model with no outer waters uses the form from which that cluster was begun, which needn't be its own lowest. Except under its clusters, a species is described below as it is with no outer waters.", "outer_waters": "The learned potential searched about 250 arrangements of the outer waters on that form, and B3LYP-D4 relaxed the whole of the likeliest cluster in which the solute keeps its protons and ligands. Its vibrations are from one-sided differences of DFT's forces, less the potential's estimate of their anharmonic error. A solute X has the chemical potential of X(H₂O)₁₂, less that of (H₂O)₁₂ at a twelfth of the liquid's concentration. One minimum so stands for the liquid's many arrangements. Bound waters may come off as it relaxes, which leaves more than 12 outer ones, and those further ones are subtracted at water's own chemical potential. The solute's conformation isn't searched again among the waters, so it may keep an inner hydrogen bond that they would really open. A free ligand, or an ion with only water's ligands, usually has the mean of two or three independent searches. Any CCSD(T) value with outer waters is ωB97M-V's, plus what CCSD(T) changes in the reaction without them, in which each proton is for this counted as H₃O⁺ less H₂O. There is none if a species has another form among the waters.", "free_energies": "All methods share the terms for nuclear motion: a rigid rotor with B3LYP-D4's unscaled harmonic vibrations, from differences of its forces, with Grimme's free-rotor entropy for modes under about 100 cm⁻¹. Small imaginary wavenumbers, which waters' nearly free turns often give, count as real. The terms include the spin's multiplicity and the symmetry number, which for a complex and its clusters is that of its donors on the nearest ideal polyhedron, halved if it's chiral and its ligand isn't. A linear complex has the whole molecule's, if that is larger. Other forms, conformers and orbital degeneracy aren't counted. Solutes are at 1 mol/L, and water is the pure liquid.", "stand_ins": "So it searched again, with a closed-shell element standing in for the centre, for the forms and outer waters of [TaO(H₃SiO₄)(OH)₃(H₂O)]⁻, and for the forms and outer waters of [TaO(H₂SiO₄)(OH)₃(H₂O)]²⁻. DFT relaxed both results with the real element, and the second was taken if it was clearly lower or a new form.", "energies": "Final energies are single points by PySCF, in the def2-TZVPD basis with density fitting, in SMD's continuum of water at 25 °C, with SMD18's radii for Br and I and at least 2 Å for each metal. Elements past Kr have def2's scalar-relativistic core potentials, and there is no other relativity, no spin–orbit coupling and no counterpoise correction. The second continuum is C-PCM, with 1.2 times the van der Waals radii (1.32 Å for H, and at least 2.4 Å for metals) and no surface tensions. The values in a vacuum are on the same structures. There most ions with two or more negative charges don't bind their last electrons, which only the basis holds in. CCSD(T) is a composite estimate of its basis limit in a vacuum, with ωB97M-V's solvation energy added: Hartree–Fock in quadruple zeta, MP2's correlation extrapolated from triple and quadruple zeta (both by PySCF), and Psi4's DLPNO-CCSD(T) less its local MP2 in triple zeta, with its normal cut-offs, but for a tight one on pairs and looser ones on triples. The bases are jun-cc-pV(n+d)Z for H, B to F and Al to Cl, cc-pwCVnZ for the d block, and aug-cc-pwCVnZ less its highest diffuse shell for the heavier p block, with core potentials from Cu on. The d block's outer cores and the heavier p block's d shells are correlated, and other cores are frozen. On 14 small reactions of ours, the local approximation was 0.014 eV (0.6% of their mean size) from canonical CCSD(T) on average, and at most 0.04 eV (3%), and bound every complex a little too weakly. The local approximation can err more for a metal's oxo ions than for other species. On seven such reactions it was within 0.04 eV of canonical CCSD(T) for four, and off by 1.0, 2.2 and 2.3 powers of ten for the rest, the last being for HMnO₄'s pKa with no outer waters, which it puts at −2.0 against the canonical −4.3 (about 50% off).", "water": "With outer waters, a water molecule's chemical potential is the step from (H₂O)₁₂ to (H₂O)₁₃, by the means of about 16 searches of each. Without them, it's that of one molecule in the continuum, at 55.34 mol/L.", "protons": "With outer waters, the proton's chemical potential is calculated, as the step from (H₂O)₁₂ to H⁺(H₂O)₁₂. Without them it isn't calculated: its hydration free energy is −1112.5 kJ/mol, which Tissandier and colleagues derived from measurements (as given by Kelly, Cramer and Truhlar, J. Phys. Chem. B 111, 408).", "properties": "Charges, spins and Wiberg's bond orders are of ωB97M-V's orbitals in SMD, in intrinsic atomic orbitals that are built on the free atoms' Hartree–Fock orbitals. The frontier levels are that calculation's too, where the lowest empty one is often a diffuse state, and the dipole is about the centre of mass.", "tests": "Of 464 species that were searched again with twice the starts, 13 came out over 14 kJ/mol lower with outer waters, which is 2.5 powers of ten in a constant, and 13 as much higher. The largest fall was 25 kJ/mol. Of 925 searches of outer waters on ions that had several, 1 ended over 25 kJ/mol above their middle one, or the lower of two. Such a stray is left out, but wouldn't be noticed in a complex with a ligand, which nearly always has only one. In 189 reactions with no outer waters, ωB97M-V/def2-QZVPPD was 2.9 kJ/mol from the main method on average (4.2% of their free energies' mean size). In 189 reactions with no outer waters, ωB97M-V by Psi4 was 0.9 kJ/mol from the main method on average (1.3% of their free energies' mean size).", "runs": "The runs below include those on rival forms, whose warnings needn't apply to the forms that are used."}, "results": [{"model": "with 12 outer waters", "equation": "[TaO(H₃SiO₄)(OH)₃(H₂O)]⁻ ⇌ [TaO(H₂SiO₄)(OH)₃(H₂O)]²⁻ + H⁺", "known_error": "Against 183 pKa values of complexes and oxoacids that were measured, or follow from measured constants, ωB97M-V's values with 12 outer waters were 1.6 powers of ten off on average (26% of their mean size), with a mean error of −0.3. The other methods' average misses were: PBE0-D3(BJ) 2.2, r²SCAN-D4 2.6, CCSD(T) 2.1 (on 81). Between like-charged cases that differ only in the ion or the ligand, the 1548 changes were off by 55% of their measured mean size, and 90% of the 1221 of a power of ten or more had the right sign. Within one oxidation state, the 563 changes were off by 80% of their measured mean size, and 85% of the 362 of a power of ten or more had the right sign. The check of ωB97M-V, whose marks were 2 powers of ten, 50% and 85%, was missed. For the 29 with this case's charges, the mean error was +0.0, with a standard deviation of 1.6. For the 2 with this ligand, the mean error was +1.0. Too few have this ion to give an error for those.", "scatter": "Independent searches of one solute's outer waters scatter by about 6 kJ/mol, which here is a standard deviation of about 1.4 in the value.", "pKa": {"ωB97M-V": 9.5, "PBE0-D3(BJ)": 7.8, "r²SCAN-D4": 7.3, "CCSD(T)": 10.7}, "agreement": "The 4 methods agree in sign, and span 3.4, or 36% of ωB97M-V's value. They share the structures and the model of the water, whose errors aren't in that spread."}, {"model": "with no outer waters", "equation": "[TaO(H₃SiO₄)(OH)₃(H₂O)]⁻ ⇌ [TaO(H₂SiO₄)(OH)₃(H₂O)]²⁻ + H⁺", "known_error": "Against 184 pKa values of complexes and oxoacids that were measured, or follow from measured constants, ωB97M-V's values with no outer waters were 3.7 powers of ten off on average (61% of their mean size), with a mean error of −1.6. The other methods' average misses were: PBE0-D3(BJ) 3.7, r²SCAN-D4 3.6, LC-ωPBE-D3(BJ) 3.8, CCSD(T) 4.3 (on 98). Between like-charged cases that differ only in the ion or the ligand, the 1583 changes were off by 91% of their measured mean size, and 87% of the 1256 of a power of ten or more had the right sign. Within one oxidation state, the 564 changes were off by 118% of their measured mean size, and 85% of the 363 of a power of ten or more had the right sign. The check of ωB97M-V, whose marks were 2 powers of ten, 50% and 85%, was missed. For the 29 with this case's charges, the mean error was +2.8, with a standard deviation of 2.9. For the 2 with this ligand, the mean error was +2.7. Too few have this ion to give an error for those.", "pKa": {"ωB97M-V": 12.5, "PBE0-D3(BJ)": 15.0, "r²SCAN-D4": 13.5, "LC-ωPBE-D3(BJ)": 15.0, "CCSD(T)": 15.4}, "agreement": "The 5 methods agree in sign, and span 2.9, or 23% of ωB97M-V's value. They share the structures and the model of the water, whose errors aren't in that spread.", "in_another_continuum": {"ωB97M-V in C-PCM": 15.5}}], "free_energy's_parts_kJ_per_mol": {"ωB97M-V energy in a vacuum": 1735.6, "ωB97M-V SMD solvation": -502.0, "the protons' cited hydration": -1112.5, "B3LYP-D4 nuclear motion, with spin and symmetry": -49.9, "total with no outer waters": 71.1, "ωB97M-V change to the model with outer waters": -17.0, "total with 12 outer waters": 54.1}, "species": [{"species": "[TaO(H₃SiO₄)(OH)₃(H₂O)]⁻", "spin": "singlet", "coordination_number": 6, "shape": "distorted octahedral", "opposite_each_other": ["H₂O and O", "O of H₃SiO₄ and OH", "OH and OH"], "bonds_to_the_centre": [{"donor": "O of H₃SiO₄", "B3LYP-D4_lengths_Å": [2.032], "ωB97M-V_bond_orders": [0.63]}, {"donor": "O", "B3LYP-D4_lengths_Å": [1.78], "ωB97M-V_bond_orders": [1.64]}, {"donor": "OH", "B3LYP-D4_lengths_Å": [1.99, 1.998, 2.066], "ωB97M-V_bond_orders": [0.77, 0.75, 0.59]}, {"donor": "H₂O", "B3LYP-D4_lengths_Å": [2.511], "ωB97M-V_bond_orders": [0.17]}], "ωB97M-V_charges_e": {"Ta": 1.88, "H₃SiO₄": -0.62, "OH, on average": -0.49, "O": -0.85, "H₂O": 0.07}, "the_ligands'_movable_protons_are_on": {"O": 3}, "most_positive_proton": {"on": "O", "ωB97M-V_charge_e": 0.424, "B3LYP-D4_bond_length_Å": 0.969}, "ωB97M-V_levels_eV": {"highest filled": -10.283, "lowest empty": 0.646}, "ωB97M-V_dipole_D": 14.24, "ωB97M-V_SMD_solvation_energy_kJ_per_mol": -362.3, "CCSD_T1_diagnostic": 0.017, "B3LYP-D4_zero_point_energy_kJ_per_mol": 299.5, "symmetry_number": 1, "searched": {"relaxations by the learned potential": 1320, "constitutions ranked by DFT": 108, "forms that DFT began to relax": 30}, "other_forms": [{"form": "[Ta(H₃SiO₄)(OH)₅]⁻", "spin": "singlet", "shape": "octahedral", "donors": {"O of H₃SiO₄": 1, "OH": 5}, "the_ligands'_movable_protons_are_on": {"O": 3}, "free_energy_above_it_with_no_outer_waters_kJ_per_mol": {"ωB97M-V": -6.4, "PBE0-D3(BJ)": -3.6, "r²SCAN-D4": -6.6, "LC-ωPBE-D3(BJ)": -7.5}}, {"form": "[TaO(H₃SiO₄)(OH)₃]⁻", "spin": "singlet", "shape": "square pyramidal", "donors": {"O of H₃SiO₄": 1, "OH": 3, "O": 1}, "the_ligands'_movable_protons_are_on": {"O": 3}, "free_energy_above_it_with_no_outer_waters_kJ_per_mol": {"ωB97M-V": 4.2, "PBE0-D3(BJ)": -0.9, "r²SCAN-D4": 5.4, "LC-ωPBE-D3(BJ)": 0.5}}], "B3LYP-D4_harmonic_wavenumbers_cm⁻¹": "51 100 110 133 139 162 170 186 196 207 208 218 228 241 253 266 275 300 311 313 331 370 394 403 458 490 499 511 561 631 663 682 754 771 789 817 848 862 889 931 990 1182 1605 3182 3497 3805 3808 3813 3816 3821 3833", "B3LYP-D4_atoms_Å": "Ta 0.000 0.000 0.000; O 0.591 0.231 -1.930; Si -0.116 0.317 -3.371; O -0.799 1.832 -3.413; O -1.244 -0.859 -3.531; O 0.886 0.120 -4.654; O 1.069 1.603 0.527; O -1.479 -1.119 -0.911; O -1.196 0.093 1.588; O 1.129 -1.249 0.577; O -1.493 1.885 -0.722; H -1.366 2.073 -4.161; H 1.510 0.832 -4.863; H 0.700 2.476 0.328; H -1.537 -1.121 -2.611; H -2.262 -1.316 -0.380; H -2.011 0.614 1.556; H -2.434 1.682 -0.607; H -1.384 2.062 -1.684", "forms_compared_with_outer_waters": {"about": "Each is from its own search, and as DFT left it. Their free energies are by ωB97M-V and the learned potential's vibrations, and are unsure by about 10 kJ/mol. ", "forms": [{"form": "[TaO(H₃SiO₄)(OH)₃(H₂O)]⁻", "spin": "singlet", "shape": "octahedral", "donors": {"O of H₃SiO₄": 1, "OH": 3, "O": 1, "H₂O": 1}, "the_ligands'_movable_protons_are_on": {"O": 3}, "free_energy_kJ_per_mol": 0}, {"form": "[Ta(H₃SiO₄)(OH)₅]⁻", "spin": "singlet", "shape": "octahedral", "donors": {"O of H₃SiO₄": 1, "OH": 5}, "the_ligands'_movable_protons_are_on": {"O": 3}, "free_energy_kJ_per_mol": 1}]}, "its_clusters_with_outer_waters": [{"hydrogen_bonds_given_to_the_outer_waters": 5, "hydrogen_bonds_taken_from_them": 8, "ωB97M-V_charge_on_them_e": -0.17, "B3LYP-D4_bonds_to_the_centre_Å": {"O of H₃SiO₄": [2.014], "O": [1.779], "OH": [1.976, 2.027, 2.083], "H₂O": [2.484]}, "ωB97M-V_chemical_potential_less_that_with_no_outer_waters_kJ_per_mol": -10.9}], "the_first_cluster's_B3LYP-D4_atoms_Å": "Ta 0.000 0.000 0.000; O 0.627 0.597 -1.818; Si 0.161 0.411 -3.346; O -1.078 1.459 -3.613; O -0.349 -1.149 -3.566; O 1.344 0.706 -4.440; O 0.580 1.690 0.844; O -1.111 -1.427 -1.032; O -1.312 -0.343 1.507; O 1.368 -1.052 0.431; O -1.878 1.414 -0.802; H -1.567 1.324 -4.467; H 2.092 0.042 -4.405; H -0.043 2.440 0.953; H -0.703 -1.493 -2.700; H -2.070 -1.292 -1.016; H -1.265 -1.253 1.886; H -2.730 0.976 -0.561; H -1.869 1.531 -1.774; O 1.171 -4.322 -2.265; H 0.493 -4.239 -1.552; H 0.723 -4.025 -3.071; O -1.600 3.493 1.098; H -1.853 2.942 0.329; H -1.868 2.943 1.871; O 0.887 -2.610 -5.485; H 0.359 -2.217 -4.746; H 0.613 -3.537 -5.547; O -1.041 -2.969 2.388; H -0.917 -3.408 1.514; H -1.851 -3.359 2.751; O -2.084 1.670 3.140; H -3.009 1.498 3.373; H -1.807 0.891 2.589; O -2.147 0.889 -6.055; H -1.368 0.428 -6.452; H -2.837 0.211 -5.995; O 0.259 -0.203 -6.918; H 0.739 0.266 -6.203; H 0.368 -1.141 -6.660; O 3.102 -1.308 -4.263; H 2.504 -1.932 -4.725; H 3.048 -1.575 -3.311; O 2.867 -2.206 -1.658; H 2.379 -1.726 -0.951; H 2.294 -2.984 -1.857; O -3.793 -0.092 0.402; H -4.394 0.392 0.988; H -2.972 -0.248 0.936; O 3.099 2.066 1.811; H 3.303 3.004 1.686; H 2.181 1.960 1.457; O -0.689 -3.914 -0.232; H -0.887 -2.983 -0.551; H -1.478 -4.432 -0.454"}, {"species": "[TaO(H₂SiO₄)(OH)₃(H₂O)]²⁻", "spin": "singlet", "coordination_number": 6, "shape": "distorted octahedral", "opposite_each_other": ["H₂O and O", "O of H₂SiO₄ and OH", "OH and OH"], "bonds_to_the_centre": [{"donor": "O of H₂SiO₄", "B3LYP-D4_lengths_Å": [2.0], "ωB97M-V_bond_orders": [0.71]}, {"donor": "O", "B3LYP-D4_lengths_Å": [1.79], "ωB97M-V_bond_orders": [1.59]}, {"donor": "OH", "B3LYP-D4_lengths_Å": [1.998, 2.032, 2.051], "ωB97M-V_bond_orders": [0.76, 0.66, 0.62]}, {"donor": "H₂O", "B3LYP-D4_lengths_Å": [2.459], "ωB97M-V_bond_orders": [0.19]}], "ωB97M-V_charges_e": {"Ta": 1.87, "H₂SiO₄": -1.43, "H₂O": -0.01, "O": -0.88, "OH, on average": -0.52}, "the_ligands'_movable_protons_are_on": {"O": 2}, "most_positive_proton": {"on": "O", "ωB97M-V_charge_e": 0.409, "B3LYP-D4_bond_length_Å": 0.968}, "ωB97M-V_levels_eV": {"highest filled": -9.551, "lowest empty": 0.785}, "ωB97M-V_dipole_D": 8.1, "ωB97M-V_SMD_solvation_energy_kJ_per_mol": -864.3, "CCSD_T1_diagnostic": 0.0175, "B3LYP-D4_zero_point_energy_kJ_per_mol": 267.1, "symmetry_number": 1, "searched": {"relaxations by the learned potential": 440, "constitutions ranked by DFT": 54, "forms that DFT began to relax": 18}, "other_forms": [{"form": "[TaO(H₃SiO₄)(OH)₄]²⁻", "spin": "singlet", "shape": "octahedral", "donors": {"O of H₃SiO₄": 1, "OH": 4, "O": 1}, "the_ligands'_movable_protons_are_on": {"O": 3}, "free_energy_above_it_with_no_outer_waters_kJ_per_mol": {"ωB97M-V": -7.3, "PBE0-D3(BJ)": -3.0, "r²SCAN-D4": -2.3, "LC-ωPBE-D3(BJ)": -6.5}}, {"form": "[TaO(H₂SiO₄)(OH)₃]²⁻", "spin": "singlet", "shape": "octahedral", "donors": {"O of H₂SiO₄": 2, "OH": 3, "O": 1}, "the_ligands'_movable_protons_are_on": {"O": 2}, "free_energy_above_it_with_no_outer_waters_kJ_per_mol": {"ωB97M-V": 1.2, "PBE0-D3(BJ)": 5.5, "r²SCAN-D4": 9.7, "LC-ωPBE-D3(BJ)": -0.8}}], "B3LYP-D4_harmonic_wavenumbers_cm⁻¹": "35 91 113 132 147 156 162 167 182 188 206 227 247 254 264 272 295 329 339 349 386 405 424 461 490 513 555 599 622 634 667 729 772 793 826 875 900 984 1087 1114 1597 2522 3441 3813 3814 3822 3823 3829", "B3LYP-D4_atoms_Å": "Ta 0.000 0.000 0.000; O 0.940 -3.118 3.368; Si -0.156 -2.374 2.355; O 0.631 -1.360 1.324; O -0.973 -1.370 3.411; O -1.074 -3.399 1.555; O -1.479 -1.903 -0.491; O 1.179 1.304 0.341; O -1.448 0.461 1.377; O 0.946 -0.832 -1.551; O -1.240 0.886 -1.345; H 1.249 -3.987 3.077; H -1.281 -0.587 2.897; H -1.401 -2.576 0.289; H -2.414 -1.656 -0.544; H -2.374 0.386 1.109; H 0.501 -1.574 -1.985; H -1.960 1.430 -0.996", "forms_compared_with_outer_waters": {"about": "Each is from its own search, and as DFT left it. Their free energies are by ωB97M-V and the learned potential's vibrations, and are unsure by about 10 kJ/mol. ", "forms": [{"form": "[TaO(H₂SiO₄)(OH)₃(H₂O)]²⁻", "spin": "singlet", "shape": "octahedral", "donors": {"O of H₂SiO₄": 1, "H₂O": 1, "O": 1, "OH": 3}, "the_ligands'_movable_protons_are_on": {"O": 2}, "free_energy_kJ_per_mol": 0}, {"form": "[TaO(H₃SiO₄)(OH)₄]²⁻", "spin": "singlet", "shape": "octahedral", "donors": {"O of H₃SiO₄": 1, "OH": 4, "O": 1}, "the_ligands'_movable_protons_are_on": {"O": 3}, "free_energy_kJ_per_mol": 10}]}, "its_clusters_with_outer_waters": [{"hydrogen_bonds_given_to_the_outer_waters": 3, "hydrogen_bonds_taken_from_them": 9, "ωB97M-V_charge_on_them_e": -0.5, "B3LYP-D4_bonds_to_the_centre_Å": {"O of H₂SiO₄": [2.016], "O": [1.79], "OH": [2.0, 2.003, 2.076], "H₂O": [2.434]}, "ωB97M-V_chemical_potential_less_that_with_no_outer_waters_kJ_per_mol": -35.0}], "the_first_cluster's_B3LYP-D4_atoms_Å": "Ta 0.000 0.000 0.000; O -0.346 -3.757 2.755; Si -1.021 -2.650 1.740; O 0.153 -1.689 1.089; O -1.906 -1.687 2.774; O -1.909 -3.289 0.570; O -1.156 -1.665 -1.348; O 0.975 1.121 0.999; O -1.790 0.291 0.844; O 1.453 -0.524 -1.275; O -0.682 1.278 -1.488; H 0.107 -4.517 2.320; H -2.050 -0.818 2.330; H -1.582 -2.317 -0.705; H -1.847 -1.290 -1.934; H -2.641 0.164 0.364; H 1.285 -1.190 -1.956; H -1.230 1.988 -1.120; O 3.195 2.483 0.208; H 2.389 2.022 0.553; H 3.237 2.184 -0.731; O -0.956 -5.416 -0.701; H -1.372 -4.644 -0.213; H -0.408 -4.967 -1.380; O -2.682 0.065 -2.849; H -2.662 0.152 -3.813; H -1.924 0.603 -2.494; O 0.645 -3.646 -2.278; H -0.022 -2.951 -2.090; H 1.263 -3.580 -1.514; O -4.448 -2.725 0.289; H -3.478 -2.978 0.414; H -4.783 -3.327 -0.391; O 3.085 1.388 -2.349; H 2.379 1.902 -2.802; H 2.576 0.631 -1.965; O 0.777 2.602 -3.335; H 0.499 2.278 -4.204; H 0.226 2.093 -2.680; O -4.207 -0.103 -0.485; H -4.333 -1.061 -0.273; H -3.851 -0.081 -1.396; O -0.972 -1.362 5.353; H -0.388 -2.120 5.500; H -1.297 -1.479 4.428; O 2.156 -3.414 0.080; H 1.534 -2.748 0.453; H 1.900 -4.251 0.519; O 5.343 1.374 1.493; H 5.989 2.089 1.586; H 4.573 1.790 1.026; O 0.909 -5.679 1.231; H 1.146 -6.582 1.486; H 0.235 -5.753 0.500"}], "run_times": ["a search by a learned potential (OrbMol-v2, with a cheap continuum), with single points by B3LYP-D4 in C-PCM water in PySCF (22 atoms): 298 s on 16 vCPUs (Intel Xeon).", "relaxation of the likeliest forms by B3LYP-D4 in C-PCM water, in PySCF, 8 runs (19 to 22 atoms): 249 to 655 s each on 8 vCPUs (AMD EPYC, Intel Xeon).", "a search by a learned potential (OrbMol-v2, with a cheap continuum), with single points and forces by B3LYP-D4 in C-PCM water in PySCF, 3 runs (21 to 22 atoms): 394 to 495 s each on 16 vCPUs (AMD EPYC).", "a search by a learned potential (OrbMol-v2, with a cheap continuum and a closed-shell stand-in for the centre), with single points by B3LYP-D4 in C-PCM water in PySCF (22 atoms): 167 s on 16 vCPUs (Intel Xeon).", "a search by a learned potential (OrbMol-v2, with a cheap continuum and a closed-shell stand-in for the centre), with single points and forces by B3LYP-D4 in C-PCM water in PySCF, 3 runs (21 to 22 atoms): 251 to 348 s each on 16 vCPUs (AMD EPYC).", "a search by a learned potential (OrbMol-v2, with a cheap continuum), with single points by B3LYP-D4 in C-PCM water in PySCF (3 atoms): 18 s on 8 vCPUs (AMD EPYC).", "relaxation of the likeliest forms by B3LYP-D4 in C-PCM water, in PySCF (3 atoms): 17 s on 4 vCPUs (AMD EPYC).", "vibrations by B3LYP-D4 in C-PCM water, in PySCF (3 atoms): 5 s on 4 vCPUs (AMD EPYC).", "def2-TZVPD single points in PySCF, in four functionals in SMD water, and in ωB97M-V also in C-PCM and a vacuum, 18 runs (3 to 21 atoms): 11 to 1,047 s each on 4 vCPUs (AMD EPYC, Intel Xeon).", "vibrations by B3LYP-D4 in C-PCM water, in PySCF, 6 runs (15 to 19 atoms): 256 to 495 s each on 16 vCPUs (AMD EPYC).", "a search for forms with more bound waters by a learned potential (OrbMol-v2, with a cheap continuum), with single points by B3LYP-D4 in C-PCM water in PySCF, 2 runs (21 to 22 atoms): 58 to 105 s each on 8 vCPUs (AMD EPYC).", "a search of outer waters by a learned potential (OrbMol-v2, with a cheap continuum), 4 runs (54 to 55 atoms): 655 to 1,489 s each on 32 vCPUs (AMD EPYC, Intel Xeon).", "relaxation with outer waters by B3LYP-D4 in C-PCM water, in PySCF, 8 runs (54 to 55 atoms): 983 to 1,554 s each on 16 vCPUs (AMD EPYC, Intel Xeon).", "a search of outer waters by a learned potential (OrbMol-v2, with a cheap continuum), with a closed-shell stand-in for the centre, 4 runs (54 to 55 atoms): 1,158 to 1,586 s each on 32 vCPUs (AMD EPYC).", "def2-TZVPD single points in PySCF, in three functionals in SMD water, 4 runs (54 to 55 atoms): 690 to 946 s each on 32 vCPUs (AMD EPYC).", "vibrations with outer waters by B3LYP-D4 in C-PCM water, in PySCF, 6 runs (54 to 55 atoms): 1,498 to 2,338 s each on 32 vCPUs (AMD EPYC, Intel Xeon)."]}